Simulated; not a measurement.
{"film": "amorphous In–Ga–Zn oxide (In:Ga:Zn = 2:1:3)", "defect": "two H in an oxygen vacancy", "series": "Pairs of H in oxygen vacancies in amorphous In–Ga–Zn oxide (In:Ga:Zn = 2:1:3), from site to site", "method": "Plane-wave PAW DFT in our DFT code, at the one k-point (¼, ¼, ¼) and at the film's own fixed lattice. r²SCAN found the structures, with the middle of a smooth cutoff at 330 eV in the searches and then at 540 eV. HSE06, DD-PBE0 and HISS are single points at those structures, at 510 eV. DD-PBE0 has 1/ε∞ = 0.26 of exact exchange, by the film's calculated ε∞, and HISS is a double range-separated hybrid. An even number of electrons was relaxed without spin, and then tested for a lower magnetic state in r²SCAN, but in the hybrids only at saddles with a narrow gap. \"HSE06, relaxed\" is no single point, but has each structure converged again in HSE06. At each charge DFT relaxed starting structures about the site, and for a full shell that stayed there a learned potential proposed more. The lowest form at the site was taken, which needn't be the lowest in the cell. Where hops were searched, it then settled, step by step, into any lower minimum that it reaches with its electrons kept, either over less than 0.2 eV or, if that minimum is no hop away, by a way no higher than its lowest hop. Values are for the settled form unless they say otherwise. At charge 0 only forms with both H on metals were searched, and others may lie lower. At +2, which was searched less widely, the pair is H₂, or one H on metal with a hydroxyl near it. A formation energy has the Fermi level at the conduction edge, counts O from ½O₂ and H from ½H₂ at rest, and has Kumagai and Oba's correction for a charge's images. A level (q/q′) is the Fermi level at which those charges tie. Levels are counted from the same method's conduction edge in the perfect cell, with its atoms at rest, so a negative one is in the gap and a positive one in the band. That edge is at Γ, from a 2×2×2 mesh. Electrons that spread over more than a quarter of the atoms are the band's, and give no value. Atoms' shares and charges, lengths and harmonic wavenumbers are r²SCAN's. A free energy adds the ideal gas and three modes for each atom that comes or goes, and no other change in the film's vibrations or edges. To see whether the glass itself had relaxed, each full shell's form was undone, with any missing O put back in the best of up to 25 holes. A form one hop away wasn't, and may include such a gain. It's the end of one of the lowest few hops, and others may end lower. In, Ga and Zn count as bonded to O within 2.65, 2.35 and 2.5 Å, and to H within 2.45, 2.2 and 2.25. A bond to O is broken or made if it passes that by 0.15 Å on both sides. Coordinates are in Å from the O, the vacant site, the H or the middle of two H.", "film's_making": "The film is modelled by 7 cubic, periodic and stoichiometric cells of 162 atoms, with no surface and no hydrogen of their own. A learned potential cooled each from a melt, at 10 K/ps from 1,900 to 700 K, at no pressure. 3 more of this film's cells were dropped for beginning to crystallise. r²SCAN relaxed the cells to zero pressure, though a cube keeps a shear stress of about 1 GPa, and aged them: it put a vacancy (neutral, and +2) or a proton at each O, or a hydride beside each metal atom, relaxed, undid that and relaxed again, and kept any form that was over 0.04 eV lower with no O–O or metal–metal bond. A wider search can still find lower ones. A sputtered or ALD film isn't made so, and its structure may differ.", "known_errors": "At 34 sites r²SCAN's search was repeated with twice the effort and another seed. Of their 60 forms, 49 kept their energy within 0.05 eV. Seven came out lower, by up to 0.4 eV (about 30% of r²SCAN's gap), and four higher, by up to 0.75. Forms in five compositions were relaxed again in cells eight times as large, in r²SCAN at the lower cutoff and with no new search. Some bare vacancies then gave their electrons to the band, and fell by 0.4 to 1.5 eV (30% of r²SCAN's gap or more), so the small cell can hold forms that a film wouldn't. They were all three neutral ones whose filled level lay within 0.3 eV of the conduction edge, three of 13 from there to 0.7, and seven of nine at +1 within 0.6, but none of 13 deeper forms. With electrons kept at the defect, 39 levels moved by 0.05 eV (root mean square; 4% of that gap), and 81 formation energies by 0.06, but 20 others, in which more than five atoms move over 0.5 Å, by 0.18 (15%). At the same structures, 16 r²SCAN levels differed in VASP by 0.04 eV, and 40 formation energies by 0.07 (root mean squares; 3 and 5% of the gap). From each method's conduction edge, 29 levels lay on average 0.57 eV higher in r²SCAN than in the RPA with G₀W₀'s edge, and 0.40 higher in HSE06 (19 and 14% of G₀W₀'s gap). DD-PBE0's and HISS's differed from the RPA's by 2 and 5% of it (root mean squares), though their gaps are 17% wider.", "lab_check": "We found no measured thermodynamic level or formation energy of this defect in an amorphous film, so those and their trends with composition are unchecked. HSE06's gap of amorphous InGaZnO₄ is 21% under measured ones, and DD-PBE0's and HISS's are 8 to 9% over.", "cell": {"atoms": "In24 Ga12 Zn36 O90", "side_Å": 12.71, "film's_density_g/cm³": 6.06}, "site": "cell 5, site 154 (In3Zn), an O that was chosen at random, apart from its cell's others", "that_O_in_the_perfect_film": {"its_metals_(and_how_many_O_each_has)": "In at 2.10 Å (6 O), In at 2.10 Å (6 O), Zn at 2.17 Å (5 O), In at 2.26 Å (6 O)", "Bader_charge_e": -1.29, "electron's_potential_energy_over_the_mean_at_O_eV": 0.32, "atoms_within_3.5_Å_xyz": "O 0.00 0.00 0.00; In 1.70 -0.29 1.20; In -1.84 -0.79 -0.65; Zn -0.89 1.61 1.16; In 0.98 0.41 -1.99; O -2.09 1.50 -0.53; O 1.09 1.81 1.75; O 2.63 0.63 -0.53; O -0.77 -0.63 -2.63; O -0.91 -2.85 -0.34; O 0.58 -1.70 2.45; Zn -1.07 -2.54 1.59; Zn 0.98 -2.93 -0.88; O 2.46 -2.16 0.31; O 0.11 2.38 -2.40; O -2.26 0.91 2.43"}, "cell's_gap_eV": {"r²SCAN": 1.19, "HSE06": 2.26, "DD-PBE0": 3.05, "HISS": 3.2, "HSE06, relaxed": 2.31}, "calculated_static_permittivity_in_the_correction": 14.4, "charges": [{"charge": "+2", "starting_structures": "31, of which 4 went to another place or bonding", "hydrogen_is": "one H on metal and a hydroxyl", "hydrogen": [{"nearest_O_Å": 2.633, "its_metals": "In at 1.92 Å (5 O), In at 2.03 Å (5 O)", "other_H_Å": 3.77, "Bader_charge_e": -0.48}, {"nearest_O_Å": 0.967, "next_O_Å": 2.5, "between_those_O_Å": 3.3, "nearest_O's_metals": "Zn at 2.06 Å (4 O), Zn at 2.07 Å (4 O), In at 2.27 Å (5 O)", "other_H_Å": 3.77, "Bader_charge_e": 0.57}], "from_the_chosen_site_Å": 2.11, "film's_change": {"furthest_move": "Zn by 1.03 Å", "move_over_0.5_Å": "1 Zn", "bonds_broken": "1 Zn–O", "bonds_made": "1 In–O and 1 Zn–O"}, "atoms_within_3.5_Å_xyz": "O 0.70 -0.92 0.29; In 0.16 1.14 1.05; H -1.54 1.08 0.17; H 1.54 -1.08 -0.17; Zn -0.69 -1.52 -1.12; O 1.02 2.05 -0.67; O -0.92 -0.24 2.36; O 0.14 -0.50 -2.57; Zn 0.17 -1.90 2.02; O -2.49 -1.41 -0.43; In -0.39 1.91 -2.33; Zn -2.60 -1.11 1.51; O 2.04 1.29 2.11; Zn 2.49 1.20 -1.79; O -2.21 0.89 -2.53; In -3.35 0.67 -0.64", "H's_wavenumbers_cm⁻¹": [3715, 1410, 739, 730, 653, 568], "formation_energy_eV": {"r²SCAN": 1.88, "HSE06": 2.04, "DD-PBE0": 2.73, "HISS": 2.94, "HSE06, relaxed": 2.11}, "of_which_the_images'_correction_in_r²SCAN_eV": 0.38, "to_add_for_a_free_energy_eV": {"for its O, against 0.2 bar of O₂": {"100 °C": -0.38}, "for its H, against 0.05 bar of H₂": {"100 °C": 0.71}, "note": "Those two gases can't be in equilibrium together. In H₂, water sets a far lower potential for O, which wasn't calculated."}}, {"charge": "+1", "starting_structures": "2, of which 2 gave electrons to the conduction band", "no_form": "r²SCAN found none here, and the hybrids weren't tried."}, {"charge": "0", "starting_structures": "39, of which 2 went to another place or bonding", "hydrogen_is": "two H on metals", "hydrogen": [{"nearest_O_Å": 2.597, "its_metals": "In at 1.96 Å (5 O), In at 1.96 Å (5 O)", "other_H_Å": 4.4, "Bader_charge_e": -0.49}, {"nearest_O_Å": 2.527, "its_metals": "Zn at 1.56 Å (3 O)", "other_H_Å": 4.4, "Bader_charge_e": -0.38}], "from_the_chosen_site_Å": 1.75, "film's_change": {"furthest_move": "Zn by 0.83 Å", "move_over_0.5_Å": "2 Zn", "bonds_broken": "1 Zn–O", "bonds_made": "1 Zn–O"}, "atoms_within_3.5_Å_xyz": "O 1.65 -0.97 -0.19; O 0.13 0.35 2.00; Zn 0.66 1.84 0.77; In 0.29 -1.05 -1.87; H -1.00 -1.81 0.75; H 1.00 1.81 -0.75; O -0.78 0.77 -2.21; In 0.77 -1.77 1.57; Zn -1.83 0.31 1.75; O -2.78 -0.08 -0.03; Ga -2.52 1.10 -1.61; O -1.53 -2.10 -2.05; In 3.25 0.22 0.79", "H's_wavenumbers_cm⁻¹": [1797, 1414, 745, 565, 547, 481], "formation_energy_eV": {"r²SCAN": 3.63, "HSE06": 3.53, "DD-PBE0": 3.54, "HISS": 3.81, "HSE06, relaxed": 3.53}, "formation_energy_at_the_chosen_site,_before_it_settles_eV": {"r²SCAN": 3.86, "HSE06": 3.72, "DD-PBE0": 3.73, "HISS": 4.0, "HSE06, relaxed": 3.71}, "to_add_for_a_free_energy_eV": {"for its O, against 0.2 bar of O₂": {"100 °C": -0.38}, "for its H, against 0.05 bar of H₂": {"100 °C": 0.57}, "note": "Those two gases can't be in equilibrium together. In H₂, water sets a far lower potential for O, which wasn't calculated."}}], "level_(+2/0)_from_the_conduction_edge_eV": {"r²SCAN": 0.87, "HSE06": 0.74, "DD-PBE0": 0.4, "HISS": 0.43, "HSE06, relaxed": 0.71}, "stable_charge_at_the_conduction_edge,_before_any_hop": {"r²SCAN": "+2", "HSE06": "+2", "DD-PBE0": "+2", "HISS": "+2", "HSE06, relaxed": "+2"}, "those_methods_agree_on_it": true, "formation_energy_of_this_site's_vacancy_with_no_H,_before_any_settling_elsewhere,_by_charge_eV": {"+2": {"r²SCAN": 2.6, "HSE06": 2.76, "DD-PBE0": 3.47, "HISS": 3.79, "HSE06, relaxed": 2.83}, "0": {"r²SCAN": 3.82, "HSE06": 3.63, "DD-PBE0": 3.68, "HISS": 4.15, "HSE06, relaxed": 3.61}}, "energy_of_filling_it_from_H₂,_for_each_H,_with_electrons_at_the_conduction_edge_eV": {"from charge 0 to 0": {"r²SCAN": 0.02, "HSE06": 0.05, "DD-PBE0": 0.03, "HISS": -0.08, "HSE06, relaxed": 0.05}, "from charge +2 to 0": {"r²SCAN": 0.63, "HSE06": 0.48, "DD-PBE0": 0.13, "HISS": 0.1, "HSE06, relaxed": 0.44}}, "repeats": [{"method": "Exact exchange with RPA correlation in our DFT code, on r²SCAN's orbitals, with a screening cutoff of 200 eV and at the same k-point and structures. The program warns of so coarse a mesh, but in one InGaZnO₄ cell a 2×2×2 one moved a level and two barriers by under 0.01 eV (about 1% of a barrier). The gap and the edge are G₀W₀'s, on r²SCAN, with a 2×2×2 mesh and a screening cutoff of 100 eV, and the images' correction is r²SCAN's.", "cell's_gap_eV": 2.5, "level_(+2/0)_from_the_conduction_edge_eV": 0.34}], "notes": ["At charge 0, it settled outside the places or the bonding that were searched, and the values are for where it went."], "note_on_the_runs": "A run of rough relaxations has up to four, with the time of all and the steps of the longest.", "run_times": ["rough r²SCAN relaxations of a search, in our DFT code, 21 runs (162 to 163 atoms): 36 to 363 s each on 8 vCPUs (AMD EPYC).", "relaxations with a learned potential, and not DFT, 2 runs (163 atoms): 6 to 7 s each on one shared H100.", "rough r²SCAN relaxations of a search, in our DFT code, 3 runs (162 to 163 atoms): 133 to 685 s each on 4 vCPUs (AMD EPYC).", "r²SCAN relaxation and single point, in our DFT code, 5 runs (162 to 163 atoms): 146 to 1,463 s each on 8 vCPUs (AMD EPYC, Intel Xeon).", "single points in HSE06, DD-PBE0, HISS, with the search for lower states, in our DFT code, 3 runs (163 atoms): 42 to 49 s each on one H100.", "HSE06 relaxation and single point, in our DFT code, 3 runs (163 atoms): 24 to 26 s each on one H100.", "r²SCAN force constants by finite differences, in our DFT code, 3 runs (162 to 163 atoms): 195 to 474 s each on 8 vCPUs (AMD EPYC, Intel Xeon).", "the molecule O₂ in each method, in our DFT code (2 atoms): 46 s on one H200.", "the molecule H₂ in each method, in our DFT code (2 atoms): 46 s on one H200.", "single point with r²SCAN, then GW, in our DFT code (162 atoms): 37 s on one H100.", "single point with r²SCAN, then the RPA, in our DFT code, 2 runs (163 atoms): 88 s each on one H100.", "single points in HSE06, DD-PBE0, HISS, with the search for lower states, in our DFT code (162 atoms): 1,589 s on 16 vCPUs (Intel Xeon).", "HSE06 relaxation and single point, in our DFT code (162 atoms): 527 s on 16 vCPUs (Intel Xeon).", "single points in r²SCAN, HSE06, DD-PBE0, HISS, with the search for lower states, in our DFT code (162 atoms): 7,338 s on 32 vCPUs (Intel Xeon).", "single points in HSE06, with the search for lower states, in our DFT code (162 atoms): 39 s on one H100."]}